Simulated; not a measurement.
{"formula": "LaPtAuCd2", "space_group": "I4mm", "property": "orbital make-up of the electronic states", "method": {"name": "r²SCAN, with Löwdin's projections of the states", "program": "our DFT code", "known_error": "In our tests on 61 crystals, our DFT code and VASP agreed within 0.05 eV on a centre and 1 point on a share nine times in ten, but another choice of orbitals often changes a share by 10 to 60% of itself, and typically moves a centre by 0.1 eV, or by 0.3 for an early metal's d and 0.7 for a metal's p."}, "notes": ["Our DFT code projects the states on free atoms' orbitals, made orthogonal by Löwdin's method, and our own script averages over energy, so counts and shares are approximate.", "A shell's centre is the mean energy of the middle 80% of its filled states, over all its element's atoms, and its marks are the means around their 10% and 90% points. Its count includes its share of the bonds, so a formally empty shell has one too.", "In our tests against measurement (in arXiv:1505.05245 and arXiv:2007.11150), r²SCAN put the d states of Zn and Cd 1.6 to 3.2 eV too high.", "Energies are from the Fermi level, and states are counted down to −12 eV, or −17 for La 5d and Cd 4d. A shell may have gaps between its marks, so its centre is a mean and needn't be a level. Weight in a distant band can pull a mark far out, and the centre too.", "Densities of states are of both spins, and are converged to about 5%, except beside narrow peaks and in dips. Those at the Fermi level are averaged over about 0.1 eV, so beside a steep edge they take in its tail.", "The d shell of La is wide enough to take in part of the neighbours' states, so its weight in the filled states and at the Fermi level can be too high.", "The f shell of La is empty in the free atom, so its count is mixed in from other states, and its weight in the filled states and at the Fermi level depends much on the projection.", "These states are calculated without spin–orbit coupling, which would split Au 5d and Pt 5d."], "caution": "Some of these results are doubtful; see the notes after them.", "structure": {"cell": {"a": 4.146, "c": 13.224}, "sites": [["La", "2a", 0, 0, 0], ["Pt", "2a", 0, 0, 0.4111], ["Au", "2a", 0, 0, 0.6152], ["Cd", "4b", 0, 0.5, 0.2645]], "relaxed_in": "r²SCAN", "starting_structure": "a calculated one from the Open Quantum Materials Database"}, "values": {"filled_shells": {"La 5d": {"electrons_per_atom": 2.2, "centre_eV": -2.67, "lower_mark_eV": -5.5, "upper_mark_eV": -0.3}, "La 4f": {"electrons_per_atom": 0.2, "centre_eV": -2.26, "lower_mark_eV": -4.8, "upper_mark_eV": -0.2}, "Pt 5d": {"electrons_per_atom": 9.2, "centre_eV": -3.11, "lower_mark_eV": -4.6, "upper_mark_eV": -2.2}, "Au 5d": {"electrons_per_atom": 9.7, "centre_eV": -4.84, "lower_mark_eV": -5.6, "upper_mark_eV": -3.6}, "Cd 4d": {"electrons_per_atom": 10.0, "centre_eV": -9.25, "lower_mark_eV": -9.8, "upper_mark_eV": -8.7}}, "states_at_the_fermi_level_per_eV_per_atom": 0.52, "mean_states_per_eV_per_atom_in_ranges_from_the_fermi_level": {"−1.5 to 0 eV": 0.37, "−0.3 to 0 eV": 0.46, "0 to 0.3 eV": 0.53, "0 to 1.5 eV": 0.53}, "shares_at_the_fermi_level_percent": {"La 5d": 35, "Pt 5d": 8, "La 4f": 4, "Au 5d": 3, "the rest": 51}, "states_at_the_fermi_level_per_eV_per_atom_of_its_element": {"La 5d": 0.89, "La 4f": 0.11, "Pt 5d": 0.19, "Au 5d": 0.066, "Cd 4d": 0.006}}, "ground_state": {"method": "r²SCAN", "program": "our DFT code", "energy_above_hull_meV_per_atom": 3, "magnetic_order": "none"}, "notes_on_the_results": {"notes": ["Within 1.5 eV of the Fermi level the density of states, per eV and atom and averaged over about 0.1 eV, is highest (0.62) at +1.15 eV. Within 1.5 eV of the Fermi level it is lowest (0.23) at −1.25 eV.", "The rest of the states lies in shells that aren't named, such as most elements' outer s, or in no orbital, as between the atoms. At the Fermi level it is so large that the named shells are a poor description. Most metals' empty p shells aren't projected on, so their neighbours' counts and shares take in part of that weight."]}, "run_times": {"this_property": ["Our DFT code, r²SCAN single point with density of states (5 atoms, 9×9×9 k-mesh, 17×17×17 k-mesh for the density of states): 35 s on 16 vCPUs (Intel Xeon)."]}}